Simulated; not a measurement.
{"fragment": "RuH2(PF3)", "formula": "RuPH2F3", "face": "CsCl-type RuSi(110)", "about": "Part of a network of reactions for the thermal atomic layer deposition of RuSi on itself. The slab was cut from the crystal at rev-vdW-DF2's lattice (a = 2.931 Å), and is 6.3 Å thick, with its lowest 50% of atoms held and Ru and Si outermost. In rev-vdW-DF2 it had the lowest surface energy of 8 endings of 5 low-index faces that aren't polar, each in its smallest cell, at chemical potentials midway between those of the film's equilibria with its two neighbouring solids. In rev-vdW-DF2's tests of this slab with Cl, CO and an adatom, a finer k-mesh than the energies' moved an energy of adsorption by up to 0.03 eV (1.5%), a wider cell (where the site was the same) by 0.02 eV (1.1%), and more held layers by 0.04 eV (2.2%), where the percentages are of those energies' mean size. The film is taken to be this form of the crystal, though it may grow in another, or be amorphous.", "method": "Plane-wave PAW DFT. rev-vdW-DF2 made the structures and vibrations, from starts that learned potentials proposed, and r²SCAN+rVV10, optB88-vdW and RPBE are single points on those structures. optB88-vdW is close kin to rev-vdW-DF2, so their agreement shows little, and RPBE has no dispersion, so it binds large fragments too weakly. A star marks what is adsorbed. Each fragment is alone in its cell on a clean face, where a film that grows is crowded and rough. Energies are electronic, with no zero-point energy unless they say so. The slab is Ru32Si32, with its lowest 32 atoms held, in a cell of 0.97 nm² by 25 Å, with a dipole correction. Its k-mesh is 2×2 shifted for structures and 3×3 for energies, which are extrapolated from a Gaussian smearing of 0.2 eV. Each energy had a search for lower electronic states. rev-vdW-DF2's also tested for a magnet, and the other methods have spin only where it found one. Free molecules and solids were relaxed in rev-vdW-DF2 too, in cells and meshes of their own, and each method has one cutoff for them and the slab. Atoms count as bonded within 1.22 times the sum of their covalent radii plus 0.1 Å, and hollows of different stacking aren't told apart. Wavenumbers are with the slab held still, so by the reduced mass the stretch of a bond to one of its atoms is too low, by up to about half where that atom is much the lighter.", "search": "The learned potential PET-MAD relaxed 112 starts, which were made by docking it at random sites. It then tried 96 changes to the lowest. Another learned potential relaxed 144 more starts. DFT relaxed 5 of the proposed structures.", "known_errors": ["Against 9 binding energies of H, O and small molecules on Ru, Rh and Ir, derived from measurements, the mean absolute error was 0.33 eV (29% of the mean size) in rev-vdW-DF2, 0.49 (43%) in r²SCAN+rVV10, 0.33 (29%) in optB88-vdW and 0.29 (25%) in RPBE. In rev-vdW-DF2, all of them were too strong. RPBE's error is mostly that of NH₃ and two alkanes, which it binds too weakly or not at all. In rev-vdW-DF2, 7 differences between them of over 0.2 eV (0.61 on average) were 25% off, and 100% had the right sign. So rev-vdW-DF2 missed our pass mark (0.2 eV and 25%, with differences under 50% off and 85% right in sign). Trends between faces are barely tested. No measured case had a halogen, a precursor or a large ligand, or was on Mo or a compound.", "In all 26 whole reactions that were checked against tabulated enthalpies (of metal halides, carbonyls and RuO₄), all four methods put the way from the gaseous precursor to the film too far uphill, by a mean 1.6 to 1.9 eV a molecule (47% to 57% of the mean size). Their spread doesn't show this error, and how it's shared among the steps is unknown.", "A random 75 early fragments were searched again, about three times as hard and from another seed. In rev-vdW-DF2 that found a state over 0.1 eV lower (3% of a mean formation energy) in 6 of them, by at most 0.8 eV. The larger ones among them had had about 50 to 65 starts on PET-MAD, where later ones have 112."], "first_starts_that_became_something_else_on_PET-MAD": {"RuH2(PF2)* + F*": 18, "RuH(PF3)* + H*": 8, "RuH2(PF2)F*": 5, "RuH2(PF)* + 2 F*": 2, "others": 3}, "formation_energy_eV": {"reaction": "Ru(solid) + 3 HF(g) + PH3(g) → RuH2(PF3)* + 2 H2(g)", "rev-vdW-DF2": -2.36, "r²SCAN+rVV10": -2.89, "optB88-vdW": -2.49, "RPBE": -1.44, "range": "1.45 eV, 63% of their mean size (0.53 eV without RPBE)", "signs": "agree"}, "in_rev-vdW-DF2": {"bonded": "Ru to 2 Ru and 2 Si; H to 1 Ru (×2)", "bonds_to_the_slab_Å": {"Ru1–Si(s)": [2.22, 2.44], "Ru1–Ru(s)": [2.67, 2.82], "H6–Ru(s)": [1.83], "H7–Ru(s)": [1.88]}, "own_bonds_Å": {"Ru1–P3": 2.19, "F2–P3": 1.58, "P3–F4": 1.58, "P3–F5": 1.58, "Ru1–H6": 1.78, "Ru1–H7": 1.74}, "bader_charge_e": -0.81, "bader_charges_e": {"Ru1": -0.36, "F2": -0.79, "P3": 2.38, "F4": -0.79, "F5": -0.8, "H6": -0.24, "H7": -0.21}, "work_function_eV": {"clean": 5.14, "with_it": 5.42}, "d_band_centre_of_the_bonded_atoms_when_clean_eV": -1.33, "largest_move_of_a_slab_atom_Å": 0.35, "wavenumbers_cm-1": "21 25 28 100 119 154 192 231 277 344 353 484 494 525 814 823 831 923 1012 1352 1486", "poses_and_their_eV_above_it_on_the_structures_mesh": [["Ru to 2 Ru and 2 Si; H to 1 Ru (×2)", 0.0], ["Ru to 2 Ru and 2 Si; H to 1 Ru", 0.19]], "structure_Å": "Ru1 0.00 0.00 1.57; F2 -0.86 -2.14 3.87; P3 -0.98 -0.63 3.43; F4 -0.58 0.04 4.80; F5 -2.55 -0.49 3.58; H6 1.53 -0.89 1.74; H7 -1.20 1.25 1.70; Si(s) -1.04 -1.23 0.04; Si(s) 0.96 1.57 -0.04; Ru(s) -1.72 1.49 -0.10; Ru(s) 1.84 -1.03 -0.07"}, "run_times": ["a search for a fragment's poses with the learned potential PET-MAD (71 atoms): 482 s on 16 vCPUs (AMD EPYC).", "relaxations with a learned potential, and not DFT (71 atoms): 10 s on one shared H100.", "rev-vdW-DF2 relaxation of a slab, 6 runs (64 to 71 atoms): 22 to 237 s each on 16 vCPUs (AMD EPYC, Intel Xeon).", "rev-vdW-DF2 single point on a slab, with a search for lower electronic states, 3 runs (64 to 71 atoms): 13 to 183 s each on 16 vCPUs (AMD EPYC).", "r²SCAN+rVV10 single point on a slab, with a search for lower electronic states, 2 runs (64 to 71 atoms): 79 to 121 s each on 16 vCPUs (AMD EPYC).", "optB88-vdW single point on a slab, with a search for lower electronic states, 2 runs (64 to 71 atoms): 22 to 32 s each on 16 vCPUs (AMD EPYC).", "RPBE single point on a slab, with a search for lower electronic states, 2 runs (64 to 71 atoms): 19 to 26 s each on 16 vCPUs (AMD EPYC).", "rev-vdW-DF2 force constants of an adsorbate by finite differences in the DFT code, 2 runs (71 atoms): 156 to 238 s each on 16 vCPUs (AMD EPYC)."]}